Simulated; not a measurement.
{"formula": "PdCrF6", "space_group": "P-1", "property": "magnetocrystalline anisotropy and orbital moments", "method": {"name": "r²SCAN with spin–orbit coupling, by second variation with a local stand-in for r²SCAN's exchange–correlation kernel in the spins' response", "program": "dft", "known_error": "Our tests hardly cover such a crystal, and so don't give its error."}, "notes": ["In the calculated order, spins are parallel out to 3.61 Å, and opposed in all of the Cr–Pd pairs at 3.73 Å and in none of the Cr–Cr pairs at 4.89 Å. The real crystal's pattern can be another.", "Orbital moments are means over a site's atoms, within atomic spheres, in second variation, and positive where parallel to the atom's spin.", "With 4d and 5d ions we have set three insulators against measurements, whose sizes are uncertain by a factor of two or three. For SrRu₂O₆ and NaOsO₃ r²SCAN gave the measured easy axis, but a smaller size, by up to about five times, or fifteen with canting left out. For (NH₄)₂ReF₆, with rubidium standing in for its ammonium, it gave about twice the size that a powder's susceptibility suggests, and the other sign.", "The finest k-mesh has 640 points, with 112 empty bands and a smearing of 0.05 eV.", "The anisotropy is for 0 K, and includes the dipolar energy. We haven't tested the orbital moments against measurements.", "An element's sites are numbered as they come in the structure.", "The remaining notes are on the crystal's structure and ground state.", "r²SCAN+U can choose the wrong magnetic order, or give one to a crystal that really has none."], "caution": "Some of these results are doubtful; see the notes after them.", "values": {"anisotropy_constant_MJ_per_m3": 0.28, "anisotropy_energy_meV_per_magnetic_atom": 0.085, "easy_axis": "[−0.67 1 −0.58]", "hard_axis": "[0.14 0.57 1]", "direction_is_clear_of_the_known_error": null, "orbital_moments_μB": {"spins along [−0.67 1 −0.58]": {"Pd": 0.034, "Cr": -0.018, "F3": 0.0}, "spins along [1 0.25 −0.48]": {"Pd": 0.126, "Cr": -0.023, "F3": -0.004}}}, "structure": {"cell": {"a": 4.885, "b": 4.906, "c": 5.301, "alpha": 63.32, "beta": 89.68, "gamma": 61.19}, "sites": [["Pd", "1a", 0, 0, 0], ["Cr", "1f", 0.5, 0, 0.5], ["F", "2i", 0.1105, 0.1503, 0.253], ["F", "2i", 0.2517, 0.1565, 0.7422], ["F", "2i", 0.4269, 0.4607, 0.2674]], "relaxed_in": "r²SCAN+U (U = 1 eV on Cr)", "starting_structure": "a calculated one, made by putting other elements into a structure from the Materials Project or the Crystallography Open Database and relaxing it with the learned potential PET-OMat"}, "ground_state": {"method": "r²SCAN+U", "program": "dft", "energy_above_hull_meV_per_atom": 42, "magnetic_order": "antiferromagnetic"}, "notes_on_the_results": {"notes": ["These values may be far off, even in sign, since it is an insulator whose Pd has 4 of one spin's d orbitals, and 3 of the other's, over 80% full.", "Spin–orbit coupling is added to the collinear state by second variation. In r²SCAN the spin moments within atomic spheres are Pd ±0.72, Cr ±2.24, F3 ±0.07 μB. This calculation leaves out the U, so its moments and gap differ from the ground state's. The magnetic atoms are taken to be those of Pd and Cr. Without spin–orbit coupling, and on a rough k-mesh, the gap is about 0.6 eV.", "The easiest direction comes out as [−0.67 1 −0.58]. Spins along [1 0.25 −0.48] cost 0.085 meV per magnetic atom more, and along [0.14 0.57 1], the hardest, 0.155. The barrier between the first two is K = 0.283 MJ/m³. In our tests on insulators semilocal functionals have missed by as much as this K, so which direction is easiest is in some doubt.", "In meV per magnetic atom, the energy along [1 0.25 −0.48] less that along [−0.67 1 −0.58] is made of +0.104 from spin–orbit coupling in second variation and −0.019 from the dipolar fields of every atom's moment, an anion's too (without a sample's shape). Half the change in each element's spin–orbit energy is Pd +0.123, Cr −0.001, F +0.000. That splits what two elements cause together equally between them, and would add up to the first part if second order were exact.", "The DFT code's own check of how the spins respond is poor here, so second variation may be far off a self-consistent result.", "The remaining notes are on the crystal's structure and ground state.", "The crystal has moments on Pd, which has no U, and in our tests on such compounds the gap in r²SCAN+U was typically a third of HSE06's."]}, "run_times": {"this_property": ["r²SCAN single point with force-theorem magnetic anisotropy, 2 runs (16 atoms, 80 k-points, spin-polarised): 38 s and 2.6 min (640-point k-mesh for the non-self-consistent bands) on 16 vCPUs (AMD EPYC).", "pymatgen, Ewald sums of magnetic dipoles: 1 s on 4 vCPUs (Intel Xeon).", "Together these used 51 vCPU-minutes."]}}